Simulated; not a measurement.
{"formula": "Sr4(BO3)2(O2)", "space_group": "P-1", "property": "band gap", "method": {"name": "HSE06, without phonons or spin–orbit coupling, but for the values that name the coupling", "program": "dft"}, "notes": ["Coordinates of k are in the reciprocal axes of the conventional cell."], "caution": "The crystal's structure or ground state is in some doubt; see the notes after the results.", "structure": {"cell": {"a": 6.66, "b": 8.706, "c": 8.63, "alpha": 120.43, "beta": 88.8, "gamma": 104.02}, "sites": [["Sr", "2i", 0.1696, 0.102, 0.3814], ["Sr", "2i", 0.2138, 0.3902, 0.8776], ["Sr", "2i", 0.2615, 0.6093, 0.465], ["Sr", "2i", 0.278, 0.0181, 0.9069], ["B", "2i", 0.0032, 0.3089, 0.1385], ["B", "2i", 0.4708, 0.6382, 0.7811], ["O", "2i", -0.001, 0.2861, 0.2877], ["O", "2i", 0.0421, 0.8449, 0.0355], ["O", "2i", 0.0595, 0.484, 0.167], ["O", "2i", 0.2161, 0.0708, 0.6526], ["O", "2i", 0.1792, 0.8838, 0.4874], ["O", "2i", 0.3757, 0.465, 0.6343], ["O", "2i", 0.4897, 0.202, 0.2307], ["O", "2i", 0.4728, 0.3455, 0.0578]], "relaxed_in": "r²SCAN", "starting_structure": "a calculated one from the Alexandria database"}, "values": {"band_gap_eV": 4.88, "gap_type": "indirect, but nearly direct", "valence_top_at": "zone-boundary point k = (0, 0.5, 0)", "conduction_bottom_at": "Γ", "least_direct_gap_eV": 4.9, "least_direct_gap_at": "Γ", "band_gap_with_spin_orbit_eV": 4.88}, "ground_state": {"method": "r²SCAN", "program": "dft", "energy_above_hull_meV_per_atom": 53, "band_gap_eV": 3.75, "magnetic_order": "none"}, "notes_on_the_results": {"notes": ["Spin–orbit coupling doesn't change the gap in r²SCAN on this structure, and so is taken not to change HSE06's.", "The remaining notes are on the crystal's structure and ground state.", "The crystal's relaxation moved far from the starting structure."], "on_the_method": {"known_error": "In our tests on crystals other than halides to which it gave 4 to 6 eV, HSE06 missed 14 measured band gaps by 0.4 eV on average, nearly always too narrow, and 28 edges of absorption by as much, either way."}}, "run_times": {"this_property": ["HSE06 single point with band energies (28 atoms, 18 k-points, bands at 6 k-points): 32 s on 16 vCPUs (AMD EPYC).", "r²SCAN+SOC single point with band energies (28 atoms, 36 k-points, with a search for the band edges over many further k-points): 39 s on 16 vCPUs (AMD EPYC).", "Together these used 19 vCPU-minutes.", "Of these, the runs added for a study of the band edges with spin–orbit coupling (methods run: r²SCAN+SOC) used 10 vCPU-minutes.", "A calculation may also rest on runs that weren't added for it."]}}